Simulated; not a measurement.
{"formula": "Sc5Ni2Ir", "space_group": "I4/mcm", "property": "optical response and colour of a metal", "method": {"name": "r²SCAN", "program": "dft", "known_error": "In our tests on 21 metals, its reflectance near 633 nm missed the measured one by 4 percentage points in the median, but by 19 to 28 in copper, TiN and AuAl₂, and in an earlier test by 38 in VN."}, "notes": ["The spectrum is that of independent particles, without local fields or spin–orbit coupling. The free electrons' damping isn't calculated, but taken as 0.1 eV. The transitions between bands are smeared by 0.1 eV, and their lifetimes, which would smooth peaks and dips, are left out.", "A reflectance is a flat surface's at normal incidence, and the colour is that of its mirror reflection in daylight. They and ε are means over polarisations. The film is free-standing and has that mean ε, and the sunlight is AM1.5G. The sphere is far smaller than the wavelength, and a value for a range is a mean over photon energy. The dip is the lowest clear local minimum from 390 to 750 nm, and its place is only rough.", "The lowest plasmon is taken as the first energy at which ε₁ rises through zero with an ε₂ under 2, or under 5 if that zero is sharp. The strongest peak of energy loss can lie far higher. Over 8 eV ε₁ often grazes zero, so the plasmon can be many eV wide, and another zero could have counted. Its energy hasn't been tested against measurement."], "structure": {"cell": {"a": 6.526, "c": 13.901}, "sites": [["Sc", "4c", 0, 0, 0], ["Sc", "16l", 0.1773, 0.6773, 0.1472], ["Ni", "8h", 0.3777, 0.8777, 0], ["Ir", "4a", 0, 0, 0.25]], "relaxed_in": "r²SCAN", "starting_structure": "a calculated one from the Alexandria database"}, "values": {"unscreened_plasma_energy_of_free_electrons_eV": 2.13, "least_unscreened_plasma_energy_over_polarisations_eV": 1.8, "polarisation_of_plasmon_and_onset": "across c", "lowest_plasmon_eV": 12.62, "interband_onset_eV": null, "reflectance_percent": {"450 nm": 46, "550 nm": 49, "633 nm": 50, "650 nm": 50}, "permittivity_at_633_nm": {"ε1": 1.0, "ε2": 17}, "dip_in_reflectance": {"wavelength_nm": 500, "reflectance_percent": 45}, "interband_ε2": {"0.5 eV": 74, "0.75 eV": 48, "1 eV": 36, "1.25 eV": 27, "1.5 eV": 20, "2 eV": 17, "3 eV": 16, "5 eV": 7.0}, "colour_CIELAB": {"L*": 75, "a*": 2, "b*": 2, "C*": 3}, "sunlight_absorbed_by_an_opaque_piece_percent": 45, "daylight_through_a_10_nm_film_percent": 28, "width_of_hyperbolic_range_eV": 0.0, "absorption_of_a_small_sphere_in_water_um2_per_um3": {"400 to 700 nm": 15, "700 to 1350 nm": 6.2}, "mean_interband_ε2_from_800_to_2500_nm": 38}, "ground_state": {"method": "r²SCAN", "program": "dft", "energy_above_hull_meV_per_atom": 17, "magnetic_order": "none"}, "notes_on_the_results": {"notes": ["The free electrons' plasma energy is 2.13 eV (2.3 across c and 1.8 along c). The plasmon is given for light polarised across c, where the crystal conducts best. That polarisation's ε₁ first rises through zero at 0.69 eV, but with an ε₂ of 48 that is too damped to count as a plasmon. The lowest zero that is sharp, or has little loss, is the plasmon at 12.62 eV.", "For light polarised across c, the ε₂ of the transitions between bands is already over 1 at 0.3 eV, the lowest energy that is looked at, so no onset is given. A clear window, in which it stays under 1 just above the plasmon, is looked for only where the plasmon lies under 5 eV.", "At 633 nm, by axis, ε is −0.23 + 19i across c and 3.5 + 13i along c. Depending on the polarisation, it reflects 53% across c and 42% along c, a contrast of 11 points.", "The absorption of a small sphere of it in water has no strong, clear peak between 0.5 and 5 eV, but rises to 76 μm² per μm³ by 5 eV. The sphere's plasmon needs ε₁ near −3.5 and a small ε₂.", "From 0.70 eV to 1.04 eV, ε₁ is negative for one polarisation and positive for another, and that is the widest of several such stretches. But to count as hyperbolic it has to be larger in size than ε₂ in both, and no such range is 0.05 eV wide. Within that stretch it comes nearest at 0.88 eV, where ε is 2.9 + 42i across c and −17 + 41i along c."]}, "run_times": {"this_property": ["r²SCAN single point with independent-particle optics (16 atoms, 200 k-points, 100-point k-mesh for the optics, 276 bands, k·p interpolation between the k-points): 3.5 min on 4 vCPUs (Intel Xeon)."]}}